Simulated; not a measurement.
{"formula": "Cs3TlBr4", "space_group": "P2/c", "property": "effective masses", "method": {"name": "r²SCAN+rVV10 without spin–orbit coupling or phonons, as the bare bands' conductivity masses, averaged over each edge's carriers at 300 K", "program": "The DFT code and BoltzTraP2 26.3.1"}, "notes": ["A carrier's mass is the harmonic mean over directions.", "The distance to the next band is the least at one k-point, among the states within 0.1 eV of the edge.", "Spin–orbit coupling on its heavy atoms can change the masses markedly.", "Coordinates of k are in the reciprocal axes of the conventional cell.", "The remaining notes are on the crystal's structure and ground state.", "Without spin–orbit coupling, the gap in r²SCAN+rVV10 of a halide of Tl or Pb is typically about 10% too narrow.", "With spin–orbit coupling a gap in r²SCAN+rVV10 is usually too narrow, so it needn't be nearer the real one than the gap without."], "caution": "Some of these results are doubtful; see the notes after them.", "structure": {"cell": {"a": 8.652, "b": 10.013, "c": 8.643, "beta": 109.63}, "sites": [["Cs", "2e", 0, 0.123, 0.25], ["Cs", "2e", 0, 0.6295, 0.25], ["Cs", "2f", 0.5, 0.3729, 0.25], ["Tl", "2f", 0.5, 0.8788, 0.25], ["Br", "4g", 0.2562, 0.3662, 0.5092], ["Br", "4g", 0.27, 0.114, 0.9995]], "relaxed_in": "r²SCAN+rVV10", "starting_structure": "a calculated one from the Alexandria database"}, "values": {"electron_mass_mₑ": 0.83, "electron_masses_by_direction_mₑ": {"at 16° from c": 0.61, "along b": 0.92, "at 16° from the normal to the bc plane": 1.2}, "electron_density_of_states_mass_mₑ": 0.8, "effective_density_of_conduction_states_at_300_K_per_cm3": 1.8e+19, "conduction_bottom_at": "zone-boundary point k = (0.5, 0, 0)", "distance_to_the_next_conduction_band_eV": 0.48, "hole_mass_mₑ": 3.7, "hole_masses_by_direction_mₑ": {"along c": 3.1, "normal to the bc plane": 4.0, "along b": 4.2}, "hole_density_of_states_mass_mₑ": 4.6, "effective_density_of_valence_states_at_300_K_per_cm3": 2.5e+20, "valence_top_at": "zone-boundary point k = (0.5, 0, 0)", "distance_to_the_next_valence_band_eV": 0.0}, "ground_state": {"method": "r²SCAN+rVV10", "program": "dft", "energy_above_hull_meV_per_atom": 50, "magnetic_order": "none"}, "notes_on_the_results": {"on_the_method": {"known_error": "We have no test on bands as narrow as its holes', whose masses depend strongly on the functional, and whose real carriers often hop as small polarons."}}, "run_times": {"this_property": ["r²SCAN+rVV10 single point with band energies, 5 runs (16 atoms, 16 k-points): from 14 s (bands at 26 k-points) to 94 s (bands at 320 k-points) on 16 vCPUs (Intel Xeon), summing to 3.8 min.", "BoltzTraP2, band interpolation and Boltzmann transport (16 atoms, 4 bands, 430 irreducible k-points): 2 s on 4 vCPUs (AMD EPYC).", "Together these used 60 vCPU-minutes."]}}